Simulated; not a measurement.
{"formula": "V5WRu2", "space_group": "I4/mmm", "property": "optical response and colour of a metal", "method": {"name": "r²SCAN", "program": "dft", "known_error": "In our tests on 21 metals, its reflectance near 633 nm missed the measured one by 4 percentage points in the median, but by 19 to 28 in copper, TiN and AuAl₂, and in an earlier test by 38 in VN."}, "notes": ["The spectrum is that of independent particles, without local fields or spin–orbit coupling. The free electrons' damping isn't calculated, but taken as 0.1 eV. The transitions between bands are smeared by 0.1 eV, and their lifetimes, which would smooth peaks and dips, are left out.", "A reflectance is a flat surface's at normal incidence, and the colour is that of its mirror reflection in daylight. They and ε are means over polarisations. The film is free-standing and has that mean ε, and the sunlight is AM1.5G. The sphere is far smaller than the wavelength, and a value for a range is a mean over photon energy. The dip is the lowest clear local minimum from 390 to 750 nm, and its place is only rough.", "The lowest plasmon is taken as the first energy at which ε₁ rises through zero with an ε₂ under 2, or under 5 if that zero is sharp. The strongest peak of energy loss can lie far higher. Over 8 eV ε₁ often grazes zero, so the plasmon can be many eV wide, and another zero could have counted. Its energy hasn't been tested against measurement."], "values": {"unscreened_plasma_energy_of_free_electrons_eV": 5.13, "least_unscreened_plasma_energy_over_polarisations_eV": 4.58, "polarisation_of_plasmon_and_onset": "across c", "lowest_plasmon_eV": 11.05, "interband_onset_eV": null, "reflectance_percent": {"450 nm": 59, "550 nm": 59, "633 nm": 56, "650 nm": 56}, "permittivity_at_633_nm": {"ε1": 7.7, "ε2": 29}, "dip_in_reflectance": {"wavelength_nm": 650, "reflectance_percent": 56}, "interband_ε2": {"0.5 eV": 82, "0.75 eV": 64, "1 eV": 53, "1.25 eV": 36, "1.5 eV": 32, "2 eV": 30, "3 eV": 28, "5 eV": 12}, "colour_CIELAB": {"L*": 81, "a*": -2, "b*": 0, "C*": 2}, "sunlight_absorbed_by_an_opaque_piece_percent": 36, "daylight_through_a_10_nm_film_percent": 13, "width_of_hyperbolic_range_eV": 0.0, "absorption_of_a_small_sphere_in_water_um2_per_um3": {"400 to 700 nm": 8.2, "700 to 1350 nm": 3.9}, "mean_interband_ε2_from_800_to_2500_nm": 51}, "structure": {"cell": {"a": 4.233, "c": 12.091}, "sites": [["V", "2a", 0, 0, 0], ["V", "8g", 0, 0.5, 0.1246], ["W", "2b", 0, 0, 0.5], ["Ru", "4e", 0, 0, 0.2491]], "relaxed_in": "r²SCAN", "starting_structure": "a calculated one from the Alexandria database"}, "ground_state": {"method": "r²SCAN", "program": "dft", "energy_above_hull_meV_per_atom": 17, "magnetic_order": "none"}, "notes_on_the_results": {"notes": ["The free electrons' plasma energy is 5.13 eV (5.4 across c and 4.6 along c). The plasmon is given for light polarised across c, where the crystal conducts best. That polarisation's ε₁ first rises through zero at 1.52 eV, but with an ε₂ of 33 that is too damped to count as a plasmon. The lowest zero that is sharp, or has little loss, is the plasmon at 11.05 eV.", "For light polarised across c, the ε₂ of the transitions between bands is already over 1 at 0.3 eV, the lowest energy that is looked at, so no onset is given. A clear window, in which it stays under 1 just above the plasmon, is looked for only where the plasmon lies under 5 eV.", "The absorption of a small sphere of it in water has no strong, clear peak between 0.5 and 5 eV, but rises to 34 μm² per μm³ by 5 eV. The sphere's plasmon needs ε₁ near −3.5 and a small ε₂.", "From 2.74 eV to 3.41 eV, ε₁ is negative for one polarisation and positive for another, and that is the widest of several such stretches. But to count as hyperbolic it has to be larger in size than ε₂ in both, and no such range is 0.05 eV wide. Within that stretch it comes nearest at 3.17 eV, where ε is −2.3 + 30i across c and 1.9 + 28i along c."]}, "run_times": {"this_property": ["r²SCAN single point with independent-particle optics (8 atoms, 576 k-points, 131 bands, k·p interpolation between the k-points): 84 s on 4 vCPUs (AMD EPYC)."]}}